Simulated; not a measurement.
{"formula": "AlNSBr3", "space_group": "P2_1/c", "property": "spin–orbit splittings at the band edges", "method": {"name": "r²SCAN with spin–orbit coupling", "program": "dft", "known_error": "In our tests on 11 semiconductors with no atom heavier than tellurium, r²SCAN's split-off energies were typically 5% under the measured ones (in Carrier and Wei, arXiv:cond-mat/0403409), while its gaps are usually too narrow, and its spin splittings have had only one test against measurement (Sakano et al., arXiv:1205.3005)."}, "notes": ["The bands, and so the gap, were made self-consistent with spin–orbit coupling, with no atom moved.", "The crystal has an inversion, which with time reversal keeps every level twofold, so no band's spins are split.", "Coordinates of k are in the reciprocal axes of the conventional cell."], "caution": "The crystal's structure or ground state is in some doubt; see the notes after the results.", "values": {"r²SCAN_gap_without_the_coupling_eV": 1.97, "r²SCAN_gap_with_the_coupling_eV": 1.93, "valence_top_at": "Γ", "conduction_bottom_at": "near k = (0.49, 0.5, −0.51)", "valence_spin_splitting_meV": 0, "valence_spin_splitting_coefficient_α_eV_Å": 0, "conduction_spin_splitting_meV": 0, "conduction_spin_splitting_coefficient_α_eV_Å": 0}, "structure": {"cell": {"a": 7.477, "b": 9.807, "c": 9.728, "beta": 115.3}, "sites": [["Al", "4e", 0.2273, 0.1296, 0.3391], ["N", "4e", 0.0985, 0.0441, 0.4524], ["S", "4e", 0.145, 0.5304, 0.1173], ["Br", "4e", 0.0642, 0.6691, 0.3726], ["Br", "4e", 0.3733, 0.1743, 0.9538], ["Br", "4e", 0.4115, 0.5334, 0.7903]], "relaxed_in": "r²SCAN+rVV10", "starting_structure": "a measured one from the Crystallography Open Database"}, "ground_state": {"method": "r²SCAN+rVV10", "program": "dft", "energy_above_hull_meV_per_atom": 146, "magnetic_order": "none"}, "notes_on_the_results": {"notes": ["Without the coupling, neither edge is a threefold level that lies clear of the other bands, so no split-off energy is given.", "The remaining notes are on the crystal's structure and ground state.", "In our tests on crystals of molecules, so narrow a gap in r²SCAN+rVV10 was typically 25 to 40% narrower than HSE06's, which may itself be too narrow."]}, "run_times": {"this_property": ["r²SCAN single point (24 atoms, 20 k-points): 12 s on 4 vCPUs (AMD EPYC).", "r²SCAN single point (24 atoms, 72 k-points): 8 s on 16 vCPUs (AMD EPYC).", "r²SCAN single point with band energies, 2 runs (24 atoms, 20 k-points): 7 s (bands at 26 k-points) and 16 s (bands at 69 k-points) on 16 vCPUs (AMD EPYC).", "r²SCAN+SOC single point with band energies (24 atoms, 20 k-points, with a search for the band edges over many further k-points): 26 s on 16 vCPUs (AMD EPYC).", "Together these used 16 vCPU-minutes."]}}